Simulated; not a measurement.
{"kind": "the pinning of a ferroelectric domain wall by a point defect", "material": "HfO₂", "phase": "the polar orthorhombic phase (Pca2₁), with its long axis a, its polar and spacer layers of oxygen stacked along b, and its polar axis c. Its non-polar parent is taken as the cubic fluorite", "condition": "on its own relaxed lattice", "wall": "180° wall on (100), with the tetragonal pattern kept and the polar layers in register", "domains": "B is A under the operation (−a,b,−c) about a cation's site of the cubic fluorite. The tetragonal pattern is the oxygen columns' alternating shift along a.", "route": "As the wall moves, each oxygen stays within its own tetrahedron of cations.", "defect": "La in place of Hf paired with a vacancy of O, with a charge of +1", "site": "at (0, 0, 0) and (0.25, −0.25, −0.25) of the non-polar parent's cell. The oxygen's site has 3 cation neighbours in A and 3 in B", "method": "Plane-wave PAW DFT at 0 K, with no applied field and no zero-point energy, in our DFT code, whose builds are named with the runs below. The main method is r²SCAN+rVV10, on whose forces the structures were relaxed. The periodic cell has 192 sites and two walls, and is 42 Å long. Its vectors are held at the clean cell's, midway through a step. The defect repeats every 7.1 Å along the wall, one to 51 Å², and every energy is for that area. A uniform background balances its charge, with no correction. Its images make a charged sheet, whose field can attract a wall that is more polarisable than a domain. One wall was put at 6 places, 2.6 Å apart. At each, the defect began on its own site, wherever the switching had carried that, and its diffusion wasn't searched. Deep in a domain the defect lies 12.4 Å or more from either wall. Each time DFT relaxed it, the learned potential PET-MAD then relaxed 11 shaken copies, and DFT tried the lowest other forms that it found, and those from the wall's other places, if any. PET-MAD also relaxed up to 22 starts each time with one nearby oxygen moved by about 1 Å. DFT tried up to three low forms from those, and any like forms from the other places, short of a hop, which lowered none of the structures. Switching carries one part of the defect along, and a wall that leaves it behind wasn't calculated. A wall's stated distance leaves out any slide or lean of under a fifth of a step. At its lowest place, the host's moves and any empty site count from a clean cell whose wall lies only about there, which can shift them by 0.1 Å or more. A climbing elastic band joins each place to the next. It began on the clean wall's path, and on another too where PET-MAD found a lower one from other orders of the moving rows. The values in r²SCAN, PBEsol, LDA and HSE06 are single points on the main method's structures, stretched to each one's own lattice, which tend to agree better than separate relaxations would. VASP 6.6.1 repeated the main method's points, with its own PAW potentials at 600 eV. Our DFT code's energies are on a shifted 2×2×1 k-mesh, at a cutoff of 540 eV (510 in HSE06). Its search for lower electronic states was on for each of those points, which were closed shells, without spin.", "numerical_checks": "For 55 cases in AlN, GaN and ZnO, a cell of 1.5 or 2 times the area, with longer columns, changed 54 bindings by 0.012 eV on average (7% of their mean size, and 0.15 eV at most, though some under 0.04 eV rose by half or more), and one by 0.22 eV, or 46% (GaN's N vacancy with a charge of +3, which took another form in the wider cell). But the barrier through the defect, less the clean wall's, fell in 46 of the 47 that have one, on average by about 100% of its mean size, and in nine enough to change its sign. For three defects in PbTiO₃, at 2.25 times the area, those two changes were 27% and 87%. For six at HfO₂'s Pbca wall, at twice the area, they were 7% and 104%, and for a charged vacancy the second changed sign. At another of HfO₂'s (010) walls three bindings fell by 8 to 38%, most for a charged vacancy that had held the wall partway through a step. So barriers, and such bindings, hold only for the cell that is named. Other walls of fluorites, and the niobates, hadn't been compared so. In 16 cases VASP's bindings on the same structures differed by 4% on average. Three times as many shaken copies changed none of 15 defects in AlN, HfO₂ and PbTiO₃ by over 1 meV, but shakes can miss a lower form altogether. Only fluorites can have had such starts, and the method says if they did. ", "series": ["The 180° wall on (100), with the tetragonal pattern kept and the polar layers in register, moving so that each oxygen stays within its own tetrahedron of cations, in HfO₂, on its own relaxed lattice, with a defect at (0, 0, 0) and (0.25, −0.25, −0.25) of the non-polar parent's cell, in a supercell of 192 sites, changing the defect", "The 180° wall on (100), with the tetragonal pattern kept and the polar layers in register, moving so that each oxygen stays within its own tetrahedron of cations, with La in place of a cation paired with a vacancy of O, with a charge of +1, at (0, 0, 0) and (0.25, −0.25, −0.25) of the non-polar parent's cell, in a supercell of 192 sites, changing the crystal"], "lab_check": "No measured wall energy, barrier or binding energy was found for HfO₂ or ZrO₂, so these values are unchecked. Of the first twelve 180° walls calculated in Hf₀.₅Zr₀.₅O₂, the main method's lowest is the one that is locally Pbca, which is the one that has been imaged (PMC8814215). That is a weak test, since earlier calculations agree. A preprint's line scans find more La at two of HfO₂'s walls than in the domains (arXiv:2603.15041), and our mark, set beforehand, was that La paired with a vacancy binds by over 0.05 eV at more than half of the walls. It does so at four of the six that were calculated, one of them by only 0.07 eV, and the other two give no binding, since the vacancy hops. That too is weak, as it tests only a sign, and our rule for telling a hop was settled after those runs.", "doubts": ["A free wall's step shifts one domain by 0.7 Å against the other. The fixed cell hinders that, which favours places midway through a step.", "Some of these results are doubtful; see the notes after them."], "frame": "The wall lies in the xy plane, with the domain A above it and B below, and a step moves it upwards, so that B grows. From the non-polar parent, A's cations are shifted against its anions towards +x, and B's towards −x, and at a 90° wall both towards +z as well. A row is a line of atoms along x.", "meanings": "The binding energy is how far the lowest of the wall's places lies below the defect deep in the domain that it prefers. It's about zero or negative for a defect that repels the wall. It's counted from the named site, and another may be far lower even in a domain. The highest climb is the largest rise from any place to a later one as the wall passes, where steps beyond those calculated are taken to have the clean barrier.", "binding_energy_eV": {"r²SCAN+rVV10": 0.183, "r²SCAN": 0.119, "PBEsol": 0.159, "LDA": 0.222, "HSE06": 0.095, "r²SCAN+rVV10 in VASP": 0.175}, "energy_deep_in_B_less_that_deep_in_A_eV": {"r²SCAN+rVV10": -0.956, "r²SCAN": -0.872, "PBEsol": -0.786, "LDA": -0.866, "HSE06": -0.748, "r²SCAN+rVV10 in VASP": -0.945}, "clean_wall's_barrier_eV": {"r²SCAN+rVV10": 0.308, "r²SCAN": 0.321, "PBEsol": 0.321, "LDA": 0.316, "HSE06": 0.337, "r²SCAN+rVV10 in VASP": 0.338}, "highest_climb_to_pass_the_defect_upwards_and_downwards_eV": {"r²SCAN+rVV10": [0.491, 1.447], "r²SCAN": [0.44, 1.312], "PBEsol": [0.48, 1.265], "LDA": [0.539, 1.404], "HSE06": [0.433, 1.181], "r²SCAN+rVV10 in VASP": [0.513, 1.458]}, "agreement": "The methods agree on the sign of the defect's binding energy to the wall, and span 57% of the largest value. The methods agree on the sign of the highest climb to pass the defect, in the harder direction, less the clean wall's barrier, and span 26% of the largest value.", "as_the_wall_passes": {"states": ["defect deep in A", "wall 7.2 Å below the pair's middle", "top of band 1", "wall 4.6 Å below the pair's middle", "top of band 2", "wall 0.6 Å below the pair's middle", "top of band 3", "wall 1.7 Å above the pair's middle", "top of band 4", "wall 5.9 Å above the pair's middle", "defect deep in B"], "energies_eV": {"r²SCAN+rVV10": [0.0, -0.087, 0.121, -0.341, -0.167, -0.932, -0.917, -1.139, -0.812, -1.013, -0.956], "r²SCAN": [0.0, -0.079, 0.157, -0.312, -0.106, -0.823, -0.81, -0.991, -0.722, -0.924, -0.872], "PBEsol": [0.0, -0.081, 0.15, -0.303, -0.11, -0.78, -0.76, -0.945, -0.618, -0.835, -0.786], "LDA": [0.0, -0.091, 0.111, -0.334, -0.17, -0.862, -0.838, -1.088, -0.696, -0.92, -0.866], "HSE06": [0.0, -0.081, 0.164, -0.299, -0.083, -0.72, -0.692, -0.843, -0.596, -0.799, -0.748], "r²SCAN+rVV10 in VASP": [0.0, -0.089, 0.147, -0.342, -0.145, -0.901, -0.879, -1.12, -0.776, -1.001, -0.945]}}, "in_r²SCAN+rVV10": {"clean_wall_energy_mJ_per_m2": 276, "single_domain": {"lattice_Å": {"a": 5.231, "b": 5.018, "c": 5.043}, "change_of_polarisation_as_the_wall_passes_by_Berry_phases_µC_per_cm2": 108.0}, "deep_in_A": {"La in place of Hf": {"distances_to_the_nearest_counter_ions_Å": [2.17, 2.28, 2.34, 2.4, 2.41, 2.42, 2.69, 3.46], "Bader_charge": 2.12}, "a vacancy of O": {"distances_of_the_nearest_counter_ions_from_the_empty_site_Å": [2.05, 2.28, 2.39, 3.26]}, "from_the_first_part_to_the_second_Å": [-1.77, -0.8, 0.64], "furthest_move_of_a_host_atom": "O, by 0.40 Å"}, "deep_in_B": {"La in place of Hf": {"distances_to_the_nearest_counter_ions_Å": [2.27, 2.31, 2.37, 2.45, 2.47, 2.48, 2.81, 3.13], "Bader_charge": 2.11}, "a vacancy of O": {"distances_of_the_nearest_counter_ions_from_the_empty_site_Å": [1.71, 2.34, 2.4, 3.3]}, "from_the_first_part_to_the_second_Å": [-0.62, -1.43, 0.71], "furthest_move_of_a_host_atom": "O, by 0.36 Å"}, "at_the_lowest_of_the_wall's_places": {"La in place of Hf": {"distances_to_the_nearest_counter_ions_Å": [2.26, 2.31, 2.34, 2.44, 2.49, 2.49, 2.57, 3.14], "Bader_charge": 2.11}, "a vacancy of O": {"distances_of_the_nearest_counter_ions_from_the_empty_site_Å": [1.74, 2.37, 2.66, 2.77]}, "from_the_first_part_to_the_second_Å": [-0.88, -1.18, 0.93], "furthest_move_of_a_host_atom": "O, by 0.30 Å"}}, "from_the_last_filled_level_to_the_first_empty_one_on_the_k-mesh_deep_in_A_deep_in_B_and_at_the_lowest_place_eV": {"about": "The charged sheet bends the bands across this cell, which can narrow these by 1 eV or more, and in a squat cell its images can widen them. So they're neither the crystal's gap nor a lone defect's level.", "r²SCAN+rVV10": [3.07, 3.28, 3.4], "HSE06": [4.08, 4.24, 4.38], "with_the_walls_and_no_defect": {"r²SCAN+rVV10": 4.85, "HSE06": 6.02}}, "structure_in_r²SCAN+rVV10": {"about": "The atoms within 3.9 Å of the first-named part of the defect at the lowest of the wall's places, in Å from it.", "atoms": ["La 0.000 0.000 0.000", "O -0.719 -0.731 -2.018", "O 1.333 1.335 1.336", "O 2.121 -0.718 -0.696", "O -1.227 1.341 1.622", "O -1.250 1.784 -1.197", "O 1.297 1.632 -1.365", "O 1.402 -1.217 1.771", "O -3.030 -0.613 -0.575", "Hf 2.370 2.536 0.113", "Hf -2.500 0.323 -2.439", "Hf -2.406 2.612 0.250", "Hf 2.602 0.269 -2.440", "Hf 2.637 -2.406 0.250", "Hf -2.673 -2.481 0.113", "O -1.213 -3.282 -1.139", "Hf -2.419 0.167 2.789", "Hf 0.042 -2.400 -2.810", "O 1.277 -3.297 -1.281", "Hf 2.784 0.209 2.540", "Hf 0.192 2.577 2.762", "Hf 0.033 2.628 -2.773", "O -1.154 -3.361 1.405", "O -1.255 -1.347 3.372", "Hf 0.313 -2.512 2.905"]}, "notes_on_the_results": {"doubts": ["From 3 of its places all or part of the flat wall leant or moved, as it relaxed or in the search for lower forms.", "The clean barrier in this cell is 12% below that of the same wall in its narrowest cell, for equal areas.", "At its lowest place the wall is partway through a step. Holding it there costs more for a larger area, so the binding depends on the defects' spacing."]}, "run_times": ["r²SCAN+rVV10 relaxation of the unit cell in our DFT code, with starts or steps proposed by the learned potential PET-MAD, and its Berry phases (12 atoms): 73 s on 8 vCPUs (AMD EPYC).", "r²SCAN+rVV10 relaxations and elastic bands of a clean wall in our DFT code, with starts or steps proposed by the learned potential PET-MAD (96 atoms): 3,454 s on 8 vCPUs (AMD EPYC).", "r²SCAN+rVV10 single points in our DFT code, with a search for lower electronic states (96 atoms): 697 s on 8 vCPUs (AMD EPYC).", "r²SCAN+rVV10 relaxations and elastic bands of the clean wall in the defect's cell, in our DFT code, with starts or steps proposed by the learned potential PET-MAD (192 atoms): 2,606 s on 32 vCPUs (AMD EPYC).", "r²SCAN+rVV10 relaxations of the defect with the wall at one place, in our DFT code, with starts or steps proposed by the learned potential PET-MAD, 8 runs (191 atoms): 421 to 1,585 s each on 16 vCPUs (AMD EPYC, Intel Xeon).", "r²SCAN+rVV10 relaxations in our DFT code, where the defect's forms at the wall's places differed, from each other's (191 atoms): 1,886 s on 16 vCPUs (AMD EPYC).", "a search by the learned potential PET-MAD for forms of the defect with one anion moved far, and r²SCAN+rVV10 relaxations in our DFT code of any low ones, 8 runs (191 atoms): 316 to 1,160 s each on 16 vCPUs (AMD EPYC, Intel Xeon).", "r²SCAN+rVV10 elastic bands of one step of the wall, in our DFT code, with starts or steps proposed by the learned potential PET-MAD, 4 runs (191 atoms): 1,753 to 3,955 s each on 16 vCPUs (AMD EPYC).", "r²SCAN+rVV10 single points in our DFT code, with a search for lower electronic states, 2 runs (191 to 192 atoms): 1,169 to 2,137 s each on 16 vCPUs (AMD EPYC).", "r²SCAN relaxation of the unit cell in our DFT code, with starts or steps proposed by the learned potential PET-MAD, and its Berry phases (12 atoms): 61 s on 8 vCPUs (AMD EPYC).", "r²SCAN single points in our DFT code, with a search for lower electronic states, 2 runs (191 to 192 atoms): 1,146 to 2,298 s each on 16 vCPUs (AMD EPYC).", "PBEsol relaxation of the unit cell in our DFT code, with starts or steps proposed by the learned potential PET-MAD, and its Berry phases (12 atoms): 63 s on 8 vCPUs (AMD EPYC).", "PBEsol single points in our DFT code, with a search for lower electronic states, 2 runs (191 to 192 atoms): 296 to 676 s each on 16 vCPUs (AMD EPYC, Intel Xeon).", "LDA relaxation of the unit cell in our DFT code, with starts or steps proposed by the learned potential PET-MAD, and its Berry phases (12 atoms): 55 s on 8 vCPUs (AMD EPYC).", "LDA single points in our DFT code, with a search for lower electronic states, 2 runs (191 to 192 atoms): 282 to 578 s each on 16 vCPUs (AMD EPYC).", "HSE06 relaxation of the unit cell in our DFT code, with starts or steps proposed by the learned potential PET-MAD (12 atoms): 63 s on 8 vCPUs (AMD EPYC).", "HSE06 single points in our DFT code, with a search for lower electronic states (192 atoms): 195 s on one H100.", "HSE06 single points in our DFT code, with a search for lower electronic states (191 atoms): 15,248 s on 32 vCPUs (AMD EPYC 9755)."]}